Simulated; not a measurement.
{"material": "amorphous Si₀.₉Hf₀.₁O₂ on 3C-SiC", "family": "amorphous insulators on silicon, germanium and other cubic channels", "design": {"channel": "3C-SiC", "host": "Si", "guest": "Hf", "share": 0.1, "nitrogen": 0}, "what": "one cell of amorphous Si₀.₉Hf₀.₁O₂", "formula": "Hf4O76Si34", "method": "Quenched from the melt with the learned potential PET-MAD, which also gave the vibrations, and relaxed with its cell in r²SCAN (our DFT code). The gap with vibrations is from one snapshot, so its difference from the gap at rest is noisy. A gap is at Γ. It passes over one filled level for every 20 anions, and up to as many empty ones that are spread over fewer than ten atoms. The optical permittivity is from r²SCAN in VASP.", "check_against_measurements": {"summary": "This method failed its check, against internal photoemission from one group on 12 channels and photoemission from seven groups on silicon. Between channels, a change in the insulator's conduction edge over the channel's valence edge was 0.68 eV off (root mean square), where 0.5 was allowed and predicting no change gives 0.70. A change of insulator was 0.69 eV off for electrons, against 0.64, and 0.87 for holes, against 0.92. Without silica, both were about twice as far off as predicting no change. Against internal photoemission, the conduction edges of insulators other than silica lay 0.5 eV too low on silicon, on average, and 0.5 eV too high on germanium. Barriers for holes were 0.7 eV too high on average, and Al₂O₃'s and HfO₂'s on silicon 0.9 to 2.3 eV too high. Nine of the alloy channels weren't compared, SiGe among them. The channel's gap, which the barrier for electrons subtracts, is unchecked, as are the density, the permittivity and the bonds.", "properties": {}}, "caveats": ["By our own rule, a cell is partly crystallised if its cations' strongest Bragg peak is over half a perfect crystal's. Glassy ones have 0.15 to 0.4 of it, and some lie between.", "The hybrid's gaps of these glasses can miss those of real films by about 2 eV either way. Silica's is 9.9 eV against a measured 8.9 (Afanas'ev and Stesmans, 2000)."], "quench_ps": 13.8, "partly_crystallised": false, "density_g_cm3": 2.73, "optical_permittivity_zz": 2.255, "gap_ev": {"r2scan": 5.894, "hse06": 7.043, "dielectric_dependent_pbe0": 9.823, "dielectric_dependent_pbe0_with_vibrations": 8.856}, "cations": {"Hf": {"anions_around": 5.0, "median_bond_angstrom": 1.981}, "Si": {"anions_around": 3.971, "median_bond_angstrom": 1.62}}, "largest_force_left_ev_angstrom": 0.055, "structure_from_learned_potential": {"lattice_angstrom": [[12.041, 0.0, 0.0], [0.0, 12.041, 0.0], [0.0, 0.0, 12.041]], "sites_fractional": [["Si", 0.9343, 0.3555, 0.5083], ["O", 0.4806, 0.4399, 0.0685], ["O", 0.2533, 0.2541, 0.1491], ["O", 0.2921, 0.3488, 0.3535], ["O", 0.3474, 0.2487, 0.5407], ["O", 0.9184, 0.8636, 0.4956], ["Si", 0.9285, 0.3766, 0.262], ["Hf", 0.3519, 0.5157, 0.9836], ["O", 0.4258, 0.4417, 0.4983], ["Si", 0.6851, 0.0301, 0.4302], ["O", 0.15, 0.5704, 0.695], ["O", 0.9747, 0.1553, 0.8943], ["Si", 0.1016, 0.1094, 0.9108], ["O", 0.3412, 0.845, 0.0969], ["O", 0.1371, 0.0959, 0.0382], ["O", 0.71, 0.4991, 0.788], ["O", 0.5381, 0.5252, 0.6613], ["Si", 0.3652, 0.8067, 0.9725], ["O", 0.8142, 0.3097, 0.5451], ["O", 0.2856, 0.7251, 0.4318], ["Si", 0.5342, 0.4284, 0.5712], ["Si", 0.8568, 0.2014, 0.849], ["O", 0.5016, 0.8982, 0.7465], ["O", 0.826, 0.7077, 0.7758], ["Si", 0.5855, 0.5508, 0.7837], ["Si", 0.0935, 0.688, 0.7259], ["O", 0.0498, 0.3925, 0.2156], ["O", 0.97, 0.077, 0.3843], ["O", 0.1759, 0.79, 0.75], ["O", 0.2617, 0.5084, 0.1085], ["O", 0.3366, 0.9348, 0.5037], ["O", 0.621, 0.1384, 0.4701], ["O", 0.2638, 0.4092, 0.8986], ["O", 0.9961, 0.4432, 0.5914], ["Si", 0.2207, 0.9746, 0.557], ["Si", 0.4186, 0.2311, 0.6515], ["O", 0.6384, 0.457, 0.485], ["O", 0.9133, 0.421, 0.39], ["O", 0.5625, 0.2663, 0.9498], ["Si", 0.1856, 0.6946, 0.3411], ["Si", 0.2372, 0.3123, 0.8123], ["O", 0.5152, 0.4756, 0.8724], ["Si", 0.2931, 0.8881, 0.2137], ["O", 0.7547, 0.151, 0.9242], ["O", 0.5452, 0.0677, 0.8784], ["O", 0.6689, 0.682, 0.4505], ["Si", 0.6223, 0.1452, 0.9566], ["Hf", 0.2106, 0.4103, 0.2248], ["O", 0.1725, 0.0874, 0.4982], ["O", 0.0934, 0.1537, 0.2395], ["Hf", 0.7506, 0.0118, 0.1501], ["Si", 0.8012, 0.736, 0.0964], ["Si", 0.0334, 0.7912, 0.5093], ["Si", 0.666, 0.5596, 0.4103], ["O", 0.1928, 0.5687, 0.3045], ["Si", 0.7807, 0.5637, 0.1866], ["O", 0.6888, 0.8561, 0.8388], ["O", 0.3583, 0.2956, 0.7506], ["Si", 0.0421, 0.1209, 0.4905], ["Si", 0.6142, 0.7931, 0.5141], ["Si", 0.2063, 0.9129, 0.7967], ["O", 0.5459, 0.3007, 0.6252], ["Si", 0.374, 0.8259, 0.4342], ["O", 0.906, 0.0548, 0.1667], ["O", 0.7909, 0.0434, 0.521], ["O", 0.893, 0.2465, 0.2608], ["O", 0.2409, 0.9864, 0.6891], ["O", 0.6973, 0.4254, 0.9898], ["O", 0.6284, 0.0925, 0.0786], ["O", 0.4993, 0.8242, 0.9535], ["O", 0.6407, 0.9052, 0.4498], ["O", 0.8802, 0.7476, 0.9883], ["O", 0.716, 0.6265, 0.0838], ["O", 0.8523, 0.337, 0.8627], ["O", 0.859, 0.6742, 0.2068], ["O", 0.8737, 0.5434, 0.9199], ["Si", 0.7638, 0.8183, 0.7332], ["O", 0.2593, 0.0192, 0.2006], ["O", 0.5651, 0.6812, 0.8036], ["Si", 0.1235, 0.451, 0.6377], ["O", 0.3411, 0.6771, 0.948], ["O", 0.7186, 0.0333, 0.3032], ["O", 0.0142, 0.719, 0.6216], ["O", 0.8485, 0.9142, 0.6952], ["O", 0.0245, 0.254, 0.4956], ["O", 0.1085, 0.9859, 0.8544], ["O", 0.8309, 0.1763, 0.7222], ["O", 0.1307, 0.8793, 0.5319], ["O", 0.6452, 0.0631, 0.6892], ["O", 0.6876, 0.5382, 0.2854], ["O", 0.6792, 0.7878, 0.6307], ["O", 0.1415, 0.3535, 0.7273], ["Si", 0.901, 0.6687, 0.8811], ["Si", 0.5602, 0.8137, 0.8366], ["O", 0.0652, 0.716, 0.4048], ["O", 0.303, 0.8913, 0.8872], ["O", 0.4397, 0.1049, 0.6841], ["O", 0.4834, 0.7745, 0.4997], ["Si", 0.9653, 0.1312, 0.2594], ["O", 0.7447, 0.8522, 0.1216], ["Si", 0.196, 0.1341, 0.1544], ["Si", 0.5326, 0.031, 0.7495], ["Si", 0.7857, 0.4481, 0.89], ["Hf", 0.7149, 0.1883, 0.6041], ["O", 0.1918, 0.1944, 0.8565], ["O", 0.3924, 0.8709, 0.3076], ["O", 0.8443, 0.4482, 0.1818], ["O", 0.9879, 0.0539, 0.596], ["Si", 0.8891, 0.9663, 0.5782], ["O", 0.213, 0.431, 0.5404], ["O", 0.1959, 0.7998, 0.2512], ["Si", 0.566, 0.3968, 0.9783], ["Si", 0.3129, 0.366, 0.4801], ["O", 0.0269, 0.6736, 0.8416]]}, "structure_after_r2scan": {"lattice_angstrom": [[12.249, 0.227, -0.368], [0.227, 11.649, 0.19], [-0.368, 0.19, 12.317]], "sites_fractional": [["Si", 0.9189, 0.3649, 0.5123], ["O", 0.4942, 0.4078, 0.0501], ["O", 0.2365, 0.2583, 0.1535], ["O", 0.2826, 0.3562, 0.3589], ["O", 0.3336, 0.2591, 0.5486], ["O", 0.9166, 0.8653, 0.4967], ["Si", 0.9288, 0.3772, 0.2684], ["Hf", 0.3578, 0.498, 0.9913], ["O", 0.3908, 0.466, 0.5143], ["Si", 0.6755, 0.036, 0.4293], ["O", 0.1498, 0.5608, 0.6994], ["O", 0.987, 0.1545, 0.8703], ["Si", 0.1107, 0.1077, 0.9051], ["O", 0.3603, 0.8317, 0.1064], ["O", 0.1294, 0.1009, 0.035], ["O", 0.7095, 0.5032, 0.786], ["O", 0.5421, 0.5404, 0.651], ["Si", 0.3855, 0.7982, 0.9839], ["O", 0.7955, 0.3343, 0.5387], ["O", 0.2825, 0.7251, 0.4322], ["Si", 0.5122, 0.4468, 0.5641], ["Si", 0.863, 0.1944, 0.8325], ["O", 0.5033, 0.9024, 0.746], ["O", 0.8314, 0.7027, 0.7778], ["Si", 0.5843, 0.5539, 0.7765], ["Si", 0.0949, 0.6819, 0.7317], ["O", 0.0434, 0.4007, 0.2216], ["O", 0.9854, 0.0703, 0.3968], ["O", 0.1807, 0.7778, 0.7632], ["O", 0.2825, 0.5014, 0.118], ["O", 0.3296, 0.9367, 0.5035], ["O", 0.6179, 0.155, 0.4579], ["O", 0.2569, 0.4088, 0.9001], ["O", 0.9814, 0.4505, 0.5969], ["Si", 0.2233, 0.972, 0.568], ["Si", 0.4125, 0.2455, 0.6563], ["O", 0.5939, 0.469, 0.4625], ["O", 0.9126, 0.4255, 0.3902], ["O", 0.5902, 0.2633, 0.9084], ["Si", 0.1819, 0.7037, 0.3397], ["Si", 0.2389, 0.3118, 0.8124], ["O", 0.5177, 0.4745, 0.859], ["Si", 0.3023, 0.8836, 0.2107], ["O", 0.7748, 0.1278, 0.9039], ["O", 0.5667, 0.0548, 0.8759], ["O", 0.6649, 0.6893, 0.4489], ["Si", 0.6491, 0.1385, 0.9392], ["Hf", 0.2032, 0.4168, 0.2255], ["O", 0.1681, 0.0964, 0.5268], ["O", 0.0978, 0.1307, 0.2399], ["Hf", 0.7544, 0.0101, 0.1626], ["Si", 0.8101, 0.7339, 0.0882], ["Si", 0.0358, 0.7949, 0.5109], ["Si", 0.651, 0.5682, 0.4016], ["O", 0.1844, 0.5772, 0.2973], ["Si", 0.7766, 0.5657, 0.1883], ["O", 0.6921, 0.8521, 0.8375], ["O", 0.3568, 0.3087, 0.7539], ["Si", 0.0371, 0.1195, 0.5097], ["Si", 0.6074, 0.7934, 0.5197], ["Si", 0.2171, 0.9023, 0.8039], ["O", 0.5317, 0.3139, 0.6207], ["Si", 0.3696, 0.8254, 0.4385], ["O", 0.9066, 0.0407, 0.1901], ["O", 0.7859, 0.0499, 0.5166], ["O", 0.9052, 0.2416, 0.2706], ["O", 0.255, 0.9703, 0.6968], ["O", 0.7032, 0.4253, 0.9836], ["O", 0.6574, 0.1103, 0.0679], ["O", 0.5129, 0.8241, 0.9578], ["O", 0.6234, 0.9171, 0.4663], ["O", 0.8899, 0.7394, 0.9882], ["O", 0.7187, 0.6303, 0.0779], ["O", 0.8487, 0.33, 0.8573], ["O", 0.8631, 0.6699, 0.2037], ["O", 0.8804, 0.5331, 0.9219], ["Si", 0.7599, 0.8142, 0.734], ["O", 0.2716, 0.0187, 0.186], ["O", 0.5616, 0.6847, 0.8042], ["Si", 0.1112, 0.448, 0.6357], ["O", 0.3667, 0.665, 0.9622], ["O", 0.7044, 0.021, 0.3067], ["O", 0.0202, 0.7199, 0.6223], ["O", 0.8376, 0.9114, 0.6898], ["O", 0.0031, 0.2533, 0.5131], ["O", 0.1221, 0.9804, 0.8547], ["O", 0.8297, 0.1809, 0.7067], ["O", 0.1321, 0.8803, 0.5397], ["O", 0.6375, 0.0767, 0.6803], ["O", 0.6868, 0.554, 0.2841], ["O", 0.6744, 0.7784, 0.6352], ["O", 0.1407, 0.3422, 0.7209], ["Si", 0.9091, 0.6611, 0.8833], ["Si", 0.5642, 0.8168, 0.8408], ["O", 0.0678, 0.7298, 0.4033], ["O", 0.3136, 0.8817, 0.8971], ["O", 0.4356, 0.1149, 0.6932], ["O", 0.4796, 0.7692, 0.5059], ["Si", 0.9754, 0.1202, 0.2718], ["O", 0.7551, 0.8567, 0.1067], ["Si", 0.1904, 0.1319, 0.1513], ["Si", 0.5376, 0.0364, 0.7474], ["Si", 0.7874, 0.4457, 0.888], ["Hf", 0.7065, 0.201, 0.5946], ["O", 0.2059, 0.1878, 0.8603], ["O", 0.3932, 0.8679, 0.3152], ["O", 0.832, 0.4406, 0.1879], ["O", 0.9827, 0.0461, 0.6063], ["Si", 0.8826, 0.9646, 0.5795], ["O", 0.1818, 0.4331, 0.53], ["O", 0.1994, 0.8069, 0.2461], ["Si", 0.5779, 0.3889, 0.9581], ["Si", 0.2916, 0.3783, 0.484], ["O", 0.0303, 0.6637, 0.8418]]}, "run_times": ["r²SCAN and HSE06 on the channel's crystal in our DFT code (8 atoms): 9 s on 16 vCPUs (AMD EPYC).", "melt, quench and vibrations of the glass with PET-MAD, 6 runs (114 atoms): 2,569 to 2,647 s each on 4 vCPUs (AMD EPYC).", "r²SCAN relaxation of the glass in our DFT code, 6 runs (114 atoms): 123 to 323 s each on 16 vCPUs (AMD EPYC, Intel Xeon).", "levels of the glass in our DFT code, once with HSE06 and twice with dielectric-dependent PBE0, 6 runs (114 atoms): 223 to 369 s each on 16 vCPUs (AMD EPYC, Intel Xeon).", "melt and quench of the insulator on the channel with PET-MAD, 10 runs (240 atoms): 1,076 to 1,495 s each on 16 vCPUs (AMD EPYC).", "r²SCAN relaxation of the stack in our DFT code, 10 runs (240 atoms): 80 to 265 s each on 16 vCPUs (AMD EPYC, Intel Xeon)."]}